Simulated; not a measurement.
{"formula": "NaSr3CoO6", "space_group": "R-3c", "property": "refractive index and optical absorption", "method": {"name": "r²SCAN+U by independent particles, moved to HSE06's gap, without excitons, local fields, phonons or spin–orbit coupling", "program": "dft", "known_error": "We have no test on magnets, and in our tests on 54 other crystals with direct gaps over 1.2 eV, it missed the refractive index measured below the gap by 3% on average."}, "notes": ["The onsets share the error of HSE06's gap. In our tests on 44 magnetic insulators of 3d metals, HSE06 missed the measured gap, mostly an edge of absorption, by 0.7 eV on average, and was usually too wide.", "Coordinates of k are in the reciprocal axes of the conventional cell.", "The remaining notes are on the crystal's structure and ground state.", "In our tests on oxides, the gap in r²SCAN with a U missed measured ones by 0.5 eV on average, and was about as often too wide as too narrow.", "r²SCAN+U can choose the wrong magnetic order, or give one to a crystal that really has none."], "caution": "Some of these results are doubtful; see the notes after them.", "structure": {"cell": {"a": 9.465, "c": 11.395}, "sites": [["Na", "6a", 0, 0, 0.25], ["Sr", "18e", 0.3608, 0, 0.25], ["Co", "6b", 0, 0, 0], ["O", "36f", 0.0207, 0.1727, 0.4037]], "relaxed_in": "r²SCAN+U (U = 2.3 eV on Co)", "starting_structure": "a guess, made by putting other elements into another crystal's structure, and relaxing or resizing it with learned potentials"}, "values": {"refractive_index_at_long_wavelengths": 2.32, "electronic_permittivity": 5.39, "refractive_index_at_589_nm": 2.85, "refractive_index_at_589_nm_by_polarisation": {"across c": 2.84, "along c": 2.87}, "birefringence_at_long_wavelengths": 0.021, "birefringence_at_589_nm": 0.031, "abbe_number": null, "onset_of_direct_absorption_at_1_per_μm_eV": 2.2, "onset_above_band_gap_eV": 0.05, "onset_of_direct_absorption_at_10_per_μm_eV": 2.27, "direct_absorption_at_589_nm_per_μm": 0, "efficiency_of_an_ideal_solar_cell_0.5_μm_thick_by_direct_absorption_percent": 18.4}, "ground_state": {"method": "r²SCAN+U", "program": "dft", "energy_above_hull_meV_per_atom": 13, "magnetic_order": "antiferromagnetic"}, "notes_on_the_results": {"notes": ["Every transition is moved up by 1.09 eV, which makes the least direct gap 2.15 eV, as in HSE06. That is also its band gap.", "The transition across r²SCAN+U's least direct gap, at the zone-boundary point k = (0.5, 0.5, 0), is forbidden or nearly so: its Kane energy 2|p|²/m is under 0.01 eV. No transition at that point up to 3.0 eV higher has a mean Kane energy of 1 eV.", "Up to 9 eV, the mean ε₂, smoothed by 0.1 eV, has 5 peaks, of which the lowest in energy and the most prominent are 6.7 at 3.3 eV, 2.6 at 4.2 eV, 7.0 at 5.2 eV and 4.4 at 6.6 eV.", "The mean index rises by 0.2775 from 656 to 486 nm, for an Abbe number of 6.7, which doesn't count, since the crystal absorbs at or near those wavelengths.", "Sunlight (AM1.5G) offers 11.6 mA/cm² above the band gap of 2.15 eV, of which a film 500 nm thick on a mirror, with no reflection at its front, absorbs 10.8. With only the radiative loss of a perfect absorber with that gap, a film's efficiency would be 18.4%. That is as uncertain as the absorption near the edge.", "The shift exceeds the gap that it corrects, so the strength of the absorption near the edge is uncertain. Where that absorption is strong, the index is uncertain too, even at long wavelengths. In a magnet one shift for all transitions is crude, and those within an ion's own shell, which colour many such crystals, are missing."]}, "run_times": {"this_property": ["HSE06 single point (22 atoms, 32 k-points, spin-polarised): 25 s on 16 vCPUs (AMD EPYC).", "HSE06 single point with band energies (22 atoms, 32 k-points, bands at 1 k-point, spin-polarised): 66 s on 16 vCPUs (Intel Xeon).", "r²SCAN+U single point with independent-particle optics (22 atoms, 128 k-points, 197 bands, k·p interpolation between the k-points, spin-polarised): 1.7 min on 16 vCPUs (Intel Xeon).", "r²SCAN+U single point with independent-particle optics (22 atoms, 128 k-points, 1 k-point for the optics, 69 empty bands, spin-polarised): 56 s on 16 vCPUs (Intel Xeon).", "Together these used 67 vCPU-minutes."]}}